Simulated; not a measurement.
{"formula": "Ca2MnPd9", "space_group": "P4/mmm", "property": "magnetocrystalline anisotropy and orbital moments", "method": {"name": "r²SCAN with spin–orbit coupling, in the projected form, by second variation, summed by tetrahedra", "program": "dft", "known_error": "On 20 ferromagnetic metals in our tests, given their measured structures and orders, it had the measured easy direction for 16 and the anisotropy constant within a factor of two for 10, but another order can reverse its sign. r²SCAN has no unique form for spins that can tilt. On 60 random magnets with small cells, in the DFT code but with smearing, older PAW data and coarser k-meshes, the spin–orbit part in its multicollinear form, which we trust less, differed from the projected form's by a median of 21%, and had the other sign for 6. In the projected form, second variation came within 10% of self-consistent runs for 56 of the 58 of those that had both."}, "notes": ["The anisotropy is for 0 K, and includes the dipolar energy. We haven't tested the orbital moments against measurements.", "An element's sites are numbered as they come in the structure.", "The remaining notes are on the crystal's structure and ground state.", "r²SCAN can give a metal moments that are too large, or that the real one lacks, and can choose the wrong order."], "caution": "Some of these results are doubtful; see the notes after them.", "structure": {"cell": {"a": 4.035, "c": 12.049}, "sites": [["Ca", "2g", 0, 0, 0.3281], ["Mn", "1a", 0, 0, 0], ["Pd", "1c", 0.5, 0.5, 0], ["Pd", "2e", 0, 0.5, 0.5], ["Pd", "2h", 0.5, 0.5, 0.3271], ["Pd", "4i", 0, 0.5, 0.1526]], "relaxed_in": "r²SCAN", "starting_structure": "a calculated one from the Alexandria database"}, "values": {"anisotropy_constant_MJ_per_m3": -0.017, "anisotropy_energy_meV_per_magnetic_atom": -0.021, "easy_plane_at_right_angles_to": "c", "direction_is_clear_of_the_k_point_error": false, "spin_magnetisation_T": 0.31, "orbital_moments_μB": {"spins along c": {"Mn": 0.013, "Pd1": 0.017, "Pd2": 0.005, "Pd3": 0.003, "Pd4": 0.016}, "spins along [110]": {"Mn": 0.013, "Pd1": 0.019, "Pd2": 0.004, "Pd3": 0.005, "Pd4": 0.015}}}, "ground_state": {"method": "r²SCAN", "program": "dft", "energy_above_hull_meV_per_atom": 44, "magnetic_order": "ferromagnetic"}, "notes_on_the_results": {"notes": ["Spin–orbit coupling is added to the collinear state by second variation. In r²SCAN the spin moments within atomic spheres are Mn 4.19, Pd1 0.22, Pd2 0.04, Pd3 0.04, Pd4 0.17 μB.", "The spins come out lying in the plane at right angles to c. Along c they cost 0.021 meV per magnetic atom more, so K = −0.0170 MJ/m³, to within about 0.0350 from the k-points and how they are summed. K is too near its error, so which direction is easier isn't settled.", "In meV per magnetic atom, the energy along [110] less that along c is made of −0.027 from spin–orbit coupling in second variation with smearing, +0.086 from removing the smearing and −0.080 from the dipolar fields between the atoms (without a sample's shape). Half the change in each element's spin–orbit energy is Ca +0.002, Mn −0.019, Pd −0.018. That splits what two elements cause together equally between them, and would add up to the first part if second order were exact. The shares leave out what removing the smearing adds, so they are at best a rough guide to which element causes the anisotropy.", "Orbital moments are means over a site's atoms, projected on orthogonalised (Löwdin) atomic orbitals, in second variation, and positive where parallel to the atom's spin.", "The anisotropy field 2|K|/M would be 0.136 T, but no field, magnetic hardness or energy product is given as a value, since K's sign isn't settled.", "The dipolar part is summed over the spin density of the run without spin–orbit coupling. It leaves out each atom's field on itself, taking an atom to be all the points that lie nearest to it.", "In its projected form, r²SCAN sees the spin density only along the direction that is being tested, so a tilt of the spins away from that direction has no exchange field.", "The finest k-mesh has 1,944 points. The directions' energies are summed on it by tetrahedra, which have no smearing but converge more slowly with the k-mesh. The density, the spin and orbital moments and the elements' shares have a Gaussian smearing of 0.1 eV. The PAW data and the cutoff, of 528 eV, are the defaults of the DFT code."]}, "run_times": {"this_property": ["r²SCAN single point (12 atoms, 243 k-points, spin-polarised): 61 s on 4 vCPUs (Intel Xeon).", "NumPy and SciPy, dipolar sum over the spin density: 16 s on 4 vCPUs (Intel Xeon).", "r²SCAN single point with force-theorem magnetic anisotropy, continued from the converged state (12 atoms, 243 k-points, 1,944-point k-mesh for the non-self-consistent bands, spin-polarised): 12 min on 4 vCPUs (Intel Xeon).", "Together these used 55 vCPU-minutes."]}}